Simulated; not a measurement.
{"formula": "Cs2PdCl4", "space_group": "P4/mmm", "property": "electronic permittivity and Born charges", "method": {"name": "HSE06 perturbation theory, with the ions held, on the structure from r²SCAN+rVV10", "program": "dft", "known_error": "In our tests of HSE06 on 19 crystals without moments, the electronic permittivity was typically 2% from the measured one, and at worst 35% too low."}, "notes": ["The indices and the reflectance, at normal incidence, hold well below the gap and above the vibrations, and the polarisability is by Clausius and Mossotti's relation. A single permittivity is a mean over directions, and the single index and the reflectance follow from the mean electronic permittivity. The principal indices are listed lowest first, and the birefringence is their spread.", "Tensors have x along a and y in the plane of a and b, and a Born tensor is that of the atom at its site's listed position, with a row for each direction of the field.", "The structure's stability wasn't tested in HSE06.", "The remaining notes are on the crystal's structure and ground state.", "In our tests on compounds of Rh, Ir, Pd, Pt or Au with oxygen or a halogen, the gap in r²SCAN+rVV10 was typically 30 to 50% narrower than HSE06's, which may itself be too wide."], "values": {"electronic_permittivity": 2.55, "refractive_index": 1.6, "principal_refractive_indices": [1.523, 1.633, 1.633], "birefringence": 0.11, "reflectance_below_the_gap": 0.053, "electronic_polarisability_Å3_per_formula_unit": 20.5, "electronic_permittivity_tensor": [[2.67, 0, 0], [0, 2.67, 0], [0, 0, 2.32]], "born_charges_e": [{"site": "Cs", "mean": 1.29, "tensor": [[0.75, 0, 0], [0, 1.64, 0], [0, 0, 1.46]]}, {"site": "Pd", "mean": 0.87, "tensor": [[1.31, 0, 0], [0, 1.31, 0], [0, 0, -0.03]]}, {"site": "Cl", "mean": -0.86, "tensor": [[-0.93, -0.32, 0], [-0.32, -0.93, 0], [0, 0, -0.72]]}]}, "measured": ["Measured on Cs2PdCl4 (phase not stated): refractive index 1.72 (at 589 nm, in the basal plane).", "Measured on Cs2PdCl4 (phase not stated): refractive index 1.716 (middle principal value)."], "structure": {"cell": {"a": 7.395, "c": 4.604}, "sites": [["Cs", "2e", 0, 0.5, 0.5], ["Pd", "1a", 0, 0, 0], ["Cl", "4j", 0.2218, 0.2218, 0]], "relaxed_in": "r²SCAN+rVV10", "starting_structure": "a measured one from the Crystallography Open Database"}, "ground_state": {"method": "r²SCAN+rVV10", "program": "dft", "energy_above_hull_meV_per_atom": 8, "magnetic_order": "none"}, "notes_on_the_results": {"notes": ["The remaining notes are on the crystal's structure and ground state.", "The crystal's relaxation began in space group Cmcm with 14 atoms in the primitive cell, and ended within 0.03 Å of the higher symmetry of space group P4/mmm."]}, "run_times": {"this_property": ["HSE06 single point (7 atoms, 16 k-points): 11 s on 16 vCPUs (Intel Xeon).", "HSE06 DFPT permittivity and Born charges with their ground state (7 atoms, 16 k-points, further k-points of its own for the field's response): 29 s on 16 vCPUs (Intel Xeon).", "Together these used 11 vCPU-minutes."]}}